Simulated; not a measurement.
{"formula": "NH4V3O7", "space_group": "P-1", "property": "refractive index and optical absorption", "method": {"name": "r²SCAN+U+rVV10 by independent particles, moved to HSE06's gap, without excitons, local fields, phonons or spin–orbit coupling", "program": "dft", "known_error": "We have no test on magnets, and in our tests on 54 other crystals with direct gaps over 1.2 eV, it missed the refractive index measured below the gap by 3% on average."}, "notes": ["HSE06 can hold up moments and open a false gap in a compound that is really a metal, as many with one d electron or a mixed valence are.", "The onsets share the error of HSE06's gap. In our tests on seven magnetic oxides of Ti or V, HSE06's gap was 0.9 to 2.2 eV wider than the measured one.", "Coordinates of k are in the reciprocal axes of the conventional cell.", "The remaining notes are on the crystal's structure and ground state.", "r²SCAN+U+rVV10 can choose the wrong magnetic order, or give one to a crystal that really has none.", "A U can give moments to a compound with one d electron that really has none, as it does the metal SrVO₃, and VO₂, whose ions really pair."], "caution": "Some of these results are doubtful; see the notes after them.", "structure": {"cell": {"a": 3.712, "b": 8.264, "c": 9.9, "alpha": 92.7, "beta": 100.34, "gamma": 102.78}, "sites": [["N", "2i", 0.0761, 0.2634, 0.4176], ["H", "2i", 0.0539, 0.6496, 0.628], ["H", "2i", 0.1103, 0.8139, 0.5341], ["H", "2i", 0.1713, 0.1978, 0.3461], ["H", "2i", 0.2961, 0.3229, 0.4937], ["V", "2i", 0.286, 0.8486, 0.2305], ["V", "2i", 0.3446, 0.139, 0.0541], ["V", "2i", 0.3875, 0.4388, 0.8283], ["O", "2i", 0.1342, 0.6143, 0.1581], ["O", "2i", 0.1969, 0.8955, 0.9954], ["O", "2i", 0.2599, 0.1862, 0.8289], ["O", "2i", 0.3348, 0.4889, 0.671], ["O", "2i", 0.3703, 0.8481, 0.3961], ["O", "2i", 0.3958, 0.0967, 0.2208], ["O", "2i", 0.4715, 0.3709, 0.0724]], "relaxed_in": "r²SCAN+U+rVV10 (U = 1 eV on V)", "starting_structure": "a calculated one from the Materials Project"}, "values": {"refractive_index_at_long_wavelengths": 2.21, "electronic_permittivity": 4.89, "refractive_index_at_589_nm": 2.47, "refractive_index_at_589_nm_by_polarisation": {"along a": 2.2, "at 9° from c": 2.34, "nearly perpendicular to the ac plane": 2.82}, "birefringence_at_long_wavelengths": 0.272, "birefringence_at_589_nm": 0.625, "abbe_number": null, "onset_of_direct_absorption_at_1_per_μm_eV": 2.25, "onset_above_band_gap_eV": 0.05, "onset_of_direct_absorption_at_10_per_μm_eV": 2.61, "direct_absorption_at_589_nm_per_μm": 0, "efficiency_of_an_ideal_solar_cell_0.5_μm_thick_by_direct_absorption_percent": 16.9}, "ground_state": {"method": "r²SCAN+U+rVV10", "program": "dft", "energy_above_hull_meV_per_atom": 40, "magnetic_order": "ferromagnetic", "kind_of_order_is_decided_in_this_method": false}, "notes_on_the_results": {"notes": ["Every transition is moved up by 1.32 eV, which makes the least direct gap 2.24 eV, as in HSE06. The band gap in HSE06 is 2.19 eV, and without phonons nothing is absorbed between the two.", "The transition across r²SCAN+U+rVV10's least direct gap, at a point near k = (−0.49, 0.27, 0.34), is forbidden or nearly so: its Kane energy 2|p|²/m is under 0.01 eV. No transition at that point up to 3.0 eV higher has a mean Kane energy of 1 eV.", "Some polarisation reaches 1 per μm at 2.24 eV, and at 2.54 eV all of them do, a spread of 0.30 eV. The first polarisation lies at 7° from b and the last at 3° from c, 87° apart.", "Up to 9 eV, the mean ε₂, smoothed, has peaks of 3.6 at 2.9 eV, 4.7 at 5.9 eV and 5.7 at 8.1 eV.", "The mean index rises by 0.3389 from 656 to 486 nm, for an Abbe number of 4.3, which doesn't count, since the crystal absorbs at or near those wavelengths.", "Sunlight (AM1.5G) offers 10.7 mA/cm² above the band gap of 2.19 eV, of which a film 500 nm thick on a mirror, with no reflection at its front, absorbs 9.7. With only the radiative loss of a perfect absorber with that gap, a film's efficiency would be 16.9%. That is as uncertain as the absorption near the edge.", "The shift exceeds the gap that it corrects, so the strength of the absorption near the edge is uncertain. Where that absorption is strong, the index is uncertain too, even at long wavelengths. In a magnet one shift for all transitions is crude, and those within an ion's own shell, which colour many such crystals, are missing. Local fields would lower the index and the absorption most for light polarised perpendicular to its layers. In our tests on four layered semiconductors, that index less the one within the layers was 0.2 to 0.6 too high, so a large birefringence may be half the real one, and a small one many times too small or of the wrong sign.", "The remaining notes are on the crystal's structure and ground state.", "The crystal's relaxation began in space group C2/m with 30 atoms in the primitive cell, and didn't keep that symmetry.", "The magnetic order is undecided, since an order that lay near or below parallel spins in rougher runs has no final run on this structure."]}, "run_times": {"this_property": ["HSE06 single point with band energies (30 atoms, 32 k-points, bands at 10 k-points, spin-polarised): 2.2 min on 16 vCPUs (AMD EPYC).", "r²SCAN+U+rVV10 single point with independent-particle optics, 2 runs (30 atoms, 160 k-points, spin-polarised): 2.0 min (1 k-point for the optics, 67 empty bands) and 74 min (102 empty bands) on 16 vCPUs (AMD EPYC).", "Together these used 21 vCPU-hours."]}}